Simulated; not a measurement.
{"material": "amorphous Hf₅₂Al₃₂Zr₁₆ oxide", "nominal_atomic_percent": {"Al": 11.27, "Hf": 18.31, "O": 64.79, "Zr": 5.63}, "how_its_cells_were_made": "The learned potential PET-MAD-S 1.6 cooled 6 melts of about 100 atoms (starting temperature 4000 to 4500 K) at 88 to 98 K/ps, with its pressure corrected to DFT's, to 45% of their starting temperature, and then to 300 K in a few ps. VASP, in r²SCAN+rVV10 without spin, then relaxed each glass's atoms and volume at 0 K. Springs kept the hot anions from pairing. So fast a quench leaves more disorder than a real glass has, and the composition may really crystallise or unmix.", "cell": "Number 1 of 6. One cell's values scatter about the glass's.", "atoms_in_the_cell": {"Al": 12, "Hf": 18, "O": 66, "Zr": 6}, "structure": {"method": "A learned potential's quench, last relaxed in r²SCAN+rVV10 by our DFT code.", "cubic_cell_side_angstrom": 10.62, "positions_angstrom": {"Al": [[0.59, 6.56, 0.28], [9.93, 10.48, 7.68], [1.13, 1.24, 9.63], [9.77, 6.05, 4.59], [7.6, 4.68, 2.72], [10.58, 3.58, 3.59], [4.61, 6.25, 7.69], [8.26, 8.74, 5.62], [1.96, 5.53, 8.34], [5.77, 10.49, 4.36], [7.93, 10.09, 10.21], [8.58, 1.72, 4.41]], "Hf": [[3.5, 6.74, 0.29], [0.29, 9.59, 4.39], [2.58, 1.48, 4.6], [6.64, 6.5, 10.29], [6.39, 1.5, 1.79], [7.59, 5.86, 6.94], [5.42, 6.96, 4.61], [3.12, 9.26, 5.98], [2.13, 9.62, 1.6], [4.3, 3.72, 10.24], [4.52, 4.35, 2.94], [2.02, 8.73, 8.79], [1.43, 3.67, 0.64], [1.78, 6.83, 3.47], [9.46, 7.57, 8.92], [7.36, 1.71, 7.51], [5.32, 9.07, 1.6], [9.99, 1.09, 1.52]], "O": [[3.25, 3.55, 1.61], [6.17, 7.09, 8.16], [10.52, 2.4, 10.37], [5.04, 0.26, 2.67], [1.57, 0.03, 5.68], [4.83, 5.42, 1.05], [10.48, 4.9, 0.17], [5.2, 2.05, 0.25], [1.76, 8.26, 6.95], [0.69, 6.68, 9.0], [9.8, 0.72, 3.51], [6.99, 7.72, 1.48], [6.2, 5.52, 3.49], [3.28, 5.12, 7.2], [0.57, 5.16, 3.93], [8.51, 0.25, 8.67], [9.1, 5.13, 5.92], [8.82, 8.91, 3.93], [4.45, 2.67, 8.47], [0.18, 7.46, 4.78], [4.22, 0.26, 5.21], [4.07, 9.53, 8.04], [8.81, 6.11, 3.07], [1.73, 5.97, 1.56], [4.58, 7.75, 6.32], [6.03, 0.38, 8.53], [6.24, 3.35, 2.5], [10.59, 9.25, 8.75], [7.27, 7.18, 5.36], [3.52, 8.02, 1.98], [7.63, 8.5, 9.51], [2.58, 4.96, 9.98], [9.65, 9.85, 6.07], [3.75, 10.15, 0.44], [7.89, 3.21, 8.61], [5.66, 5.28, 6.38], [0.55, 8.5, 2.48], [1.8, 0.29, 3.11], [8.64, 7.74, 7.13], [8.79, 3.39, 3.58], [2.27, 0.12, 8.87], [5.65, 8.74, 3.73], [7.1, 0.98, 3.83], [0.49, 2.8, 2.16], [5.1, 7.88, 10.47], [3.28, 7.01, 8.8], [3.61, 5.97, 3.93], [8.99, 9.98, 1.03], [0.91, 0.21, 0.5], [7.64, 4.92, 0.86], [6.07, 2.45, 6.27], [6.51, 10.41, 0.56], [0.24, 1.31, 8.05], [2.52, 2.38, 6.53], [1.77, 8.06, 0.12], [2.44, 8.56, 4.28], [0.76, 4.31, 7.86], [2.49, 2.33, 10.1], [5.29, 5.21, 9.26], [8.28, 5.8, 9.01], [8.27, 2.08, 0.95], [6.79, 9.82, 6.01], [8.92, 1.9, 6.16], [3.9, 3.08, 4.43], [0.76, 2.59, 4.75], [9.66, 7.37, 0.37]], "Zr": [[0.49, 2.79, 6.76], [8.83, 3.79, 10.27], [4.17, 0.73, 9.41], [6.01, 9.06, 7.77], [4.34, 3.42, 6.54], [8.85, 8.04, 2.13]]}}, "density": {"method": "The volume that VASP's r²SCAN+rVV10 gave after the learned potential's quench.", "known_error": "It was 4% from the measured density (root mean square) in 45 oxide glasses and dense films.", "g_per_cm3": 7.13}, "thermal_conductivity": {"method": "Calculated by the harmonic theory of Allen and Feldman, in r²SCAN+rVV10 without spin, by our plane-wave PAW DFT code. That relaxed the cell's atoms again at its volume, to 0.003 eV/Å, and found its force constants by perturbation theory, at 500 eV and Γ. They were interpolated to 4×4×4 wavevectors, with the long-ranged forces of the Born charges. A mode's diffusivity sums its couplings to the others by the heat flux, and we gave that sum's delta function a Gaussian's standard deviation of 1.2 meV, which is four spacings of the lower half of the modes. The modes have Bose–Einstein statistics, and the structure is frozen at every temperature. Anharmonicity, the long free paths of sound waves, any electrons' heat and a film's interfaces are left out.", "known_error": "It usually reads low, and it failed its check on films. For about 55 bulk oxide glasses at room temperature, it gave a median 0.8 of the measured value, and 0.65 to 1.1 for eight in ten. About a quarter of those were measured as diffusivities, which we multiplied by our own heat capacities. For 19 oxide and nitride films the median was 0.8 too, but that range was 0.5 to 1.6, and it predicted the changes between one laboratory's films no better than assuming none. In–Zn and In–Ga–Zn oxides read 0.45 to 0.75, and no oxide of Hf or Zr could be checked. Other temperatures are nearly unchecked, and the cold values can be much lower still, as Si₃N₄'s was at 100 K.", "at_300_k_w_per_m_k": 0.861, "along_x_y_and_z_at_300_k_w_per_m_k": [0.865, 0.878, 0.841], "by_temperature_w_per_m_k": {"100 K": 0.376, "150 K": 0.545, "200 K": 0.681, "250 K": 0.785, "300 K": 0.861, "400 K": 0.96, "500 K": 1.02, "600 K": 1.05}}, "dielectric_response": {"method": "Perturbation theory in r²SCAN+rVV10 by our DFT code, on a shifted 2×2×2 mesh, with the ions' part from the harmonic modes at Γ. One soft mode can dominate that part in a cell.", "known_error": "These weren't themselves checked against measurements. In 356 oxide cells both constants were a median 2% above those of a method in VASP, whose static constant erred by about 25% against measured oxides. That one was 1.6 to 1.8 times too high for five of nine films with much La or Zr, and only 0.4 to 0.6 of the four highest measured constants, those of Nb₂O₅, SrTa₂O₆, LaLuO₃ and a bismuth borate.", "electronic_dielectric_constant": 4.01, "static_dielectric_constant": 16.8, "mean_born_charges_e": {"Al": 3.08, "Hf": 4.87, "O": -2.34, "Zr": 4.98}}, "run_times": ["r²SCAN+rVV10 relaxation, perturbation theory with a field and Allen–Feldman sums in our DFT code (102 atoms): 781 s on 16 vCPUs (AMD EPYC)."]}